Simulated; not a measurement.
{"formula": "Co2Ni5Pt2", "space_group": "C2/m", "property": "magnetocrystalline anisotropy and orbital moments", "method": {"name": "r²SCAN with spin–orbit coupling, in the projected form, by second variation, summed by tetrahedra, without the spins' canting", "program": "dft", "known_error": "On 20 ferromagnetic metals in our tests, given their measured structures and orders, it had the measured easy direction for 16 and the anisotropy constant within a factor of two for 10, but another order can reverse its sign. r²SCAN has no unique form for spins that can tilt. On 60 random magnets with small cells, in the DFT code but with smearing, older PAW data and coarser k-meshes, the spin–orbit part in its multicollinear form, which we trust less, differed from the projected form's by a median of 21%, and had the other sign for 6."}, "notes": ["The anisotropy field is 2K/M, the magnetic hardness is √(K/μ₀M²), and the bound on the energy product is for a coercivity as large as that field.", "With so heavy an element, second variation can be a third off a self-consistent result.", "The anisotropy is for 0 K, and includes the dipolar energy. We haven't tested the orbital moments against measurements.", "An element's sites are numbered as they come in the structure.", "The remaining notes are on the crystal's structure and ground state.", "r²SCAN puts the magnetic metals Cr, Fe and Co too low in energy beside many of their compounds, so one that has been made can seem unstable, most of all where that element is among its competing phases.", "r²SCAN can give a metal moments that are too large, or that the real one lacks, and can choose the wrong order."], "values": {"anisotropy_constant_MJ_per_m3": 1.55, "anisotropy_energy_meV_per_magnetic_atom": 0.15, "easy_axis": "[−0.11 0 1]", "hard_axis": "[1 0 0.91]", "direction_is_clear_of_the_k_point_error": true, "anisotropy_field_T": 4.2, "magnetic_hardness_parameter": 1.49, "bound_on_the_energy_product_kJ_per_m3": 175, "spin_magnetisation_T": 0.94, "orbital_moments_μB": {"spins along [−0.11 0 1]": {"Co": 0.072, "Ni1": 0.052, "Ni2": 0.042, "Ni3": 0.049, "Pt": 0.089}, "spins along b": {"Co": 0.09, "Ni1": 0.038, "Ni2": 0.045, "Ni3": 0.048, "Pt": 0.091}}}, "structure": {"cell": {"a": 10.781, "b": 3.634, "c": 5.721, "beta": 108.23}, "sites": [["Co", "4i", 0.4412, 0, 0.6697], ["Ni", "2a", 0, 0, 0], ["Ni", "4i", 0.2172, 0, 0.3287], ["Ni", "4i", 0.3376, 0, 0.9912], ["Pt", "4i", 0.1146, 0, 0.6749]], "relaxed_in": "r²SCAN", "starting_structure": "a calculated one from the Alexandria database"}, "ground_state": {"method": "r²SCAN", "program": "dft", "energy_above_hull_meV_per_atom": 33, "magnetic_order": "ferromagnetic"}, "notes_on_the_results": {"notes": ["Spin–orbit coupling is added to the collinear state by second variation. In r²SCAN the spin moments within atomic spheres are Co 2.11, Ni1 0.85, Ni2 0.85, Ni3 0.88, Pt 0.34 μB. The magnetic atoms are taken to be those of Co, Ni1, Ni2 and Ni3.", "The easiest direction is [−0.11 0 1]. Spins along b cost 0.147 meV per magnetic atom more, and along [1 0 0.91], the hardest, 0.167. The barrier between the first two is K = 1.55 MJ/m³, to within about 0.11 from the k-points and how they are summed.", "In meV per magnetic atom, the energy along b less that along [−0.11 0 1] is made of +0.124 from spin–orbit coupling in second variation with smearing, +0.021 from removing the smearing and +0.002 from the dipolar fields between the atoms (without a sample's shape). Half the change in each element's spin–orbit energy is Co +0.018, Ni −0.134, Pt +0.275. That splits what two elements cause together equally between them, and would add up to the first part if second order were exact.", "Orbital moments are means over a site's atoms, projected on orthogonalised (Löwdin) atomic orbitals, in second variation, and positive where parallel to the atom's spin.", "The dipolar part is summed over the spin density of the run without spin–orbit coupling. It leaves out each atom's field on itself, taking an atom to be all the points that lie nearest to it.", "In its projected form, r²SCAN sees the spin density only along the direction that is being tested, so a tilt of the spins away from that direction has no exchange field. Symmetry lets the spins cant when they lie along some of these directions. The projected form leaves out the energy of that canting, which can exceed the whole anisotropy, and reverse its sign.", "The finest k-mesh has 11,340 points. The directions' energies are summed on it by tetrahedra, which have no smearing but converge more slowly with the k-mesh. The density, the spin and orbital moments and the elements' shares have a Gaussian smearing of 0.1 eV. The PAW data and the cutoff, of 627 eV, are the defaults of the DFT code."]}, "run_times": {"this_property": ["r²SCAN single point (9 atoms, 420 k-points, spin-polarised): 61 s on 8 vCPUs (Intel Xeon).", "NumPy and SciPy, dipolar sum over the spin density: 7 s on 8 vCPUs (Intel Xeon).", "r²SCAN single point with force-theorem magnetic anisotropy, continued from the converged state, 2 runs (9 atoms, 420 k-points, spin-polarised): 7.2 min (3,360-point k-mesh for the non-self-consistent bands) and 19 min (11,340-point k-mesh for the non-self-consistent bands) on 8 vCPUs (Intel Xeon).", "Together these used 3.6 vCPU-hours."]}}